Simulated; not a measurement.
{"formula": "Al5C3N", "space_group": "P6_3/mmc", "property": "point defect", "of": {"defect": "Mg on Al's site", "site": ["Al", "4f", "1/3", "2/3", 0.0479]}, "method": {"name": "DD-RSH-CAM supercell at one k-point, with the atoms held where r²SCAN left them after a search in PBEsol, and corrected for its size", "program": "VASP 6.6.1, with our DFT code for the band gap and the permittivities, and pydefect 0.10.1 for the correction", "known_error": "Four deep acceptors' levels were 0.4 to 1.2 eV deeper than measured."}, "notes": ["The exact exchange is cut off at 6.9 Å, the radius of a sphere of the supercell's volume, but the nearest images lie only 8.8 Å apart. So electrons partly exchange with their own copies, which lowers the valence band, and can put a level in DD-RSH-CAM too high in the gap by some tenths of an eV.", "The remaining notes are on the crystal's structure and ground state.", "A measured crystal that otherwise matches it is reported with a distortion to a lower symmetry, which the calculated one lacks.", "The gap in r²SCAN is typically 20 to 30% too narrow, by our tests."], "caution": "Some of these results are doubtful; see the notes after them.", "structure": {"cell": {"a": 3.328, "c": 20.806}, "sites": [["Al", "2c", "1/3", "2/3", 0.25], ["Al", "4e", 0, 0, 0.1541], ["Al", "4f", "1/3", "2/3", 0.0479], ["C", "2a", 0, 0, 0], ["C", "4f", "1/3", "2/3", 0.14], ["N", "2b", 0, 0, 0.25]], "relaxed_in": "r²SCAN", "starting_structure": "a measured one from the Crystallography Open Database"}, "values": {"stable_charges": null, "transition_levels": null}, "ground_state": {"method": "r²SCAN", "program": "our DFT code", "energy_above_hull_meV_per_atom": 47, "magnetic_order": "none"}, "notes_on_the_results": {"notes": ["Charges from +1 to −1 were calculated, in a supercell of 126 atoms whose images lie 8.8 Å apart. There, at one mean-value k-point, away from Γ, VASP relaxed eight defect structures with PBEsol, and then, with r²SCAN, the best at each charge that the defect held. A relaxation stops, often at its first step in the second functional, once it is predicted to gain under 4 meV more in the first or 8 meV in the second, and that gain is counted. One that runs out of steps may have up to 50 meV left. The size correction (after Kumagai and Oba) uses a static permittivity of 14 to 25 by axis. Of three sites it is on the one that is lowest at a charge of −1, by 0.20 and 1.75 eV in PBEsol. Its other charges were started only there, and on another site its levels may differ.", "VASP then ran DD-RSH-CAM on three of the defect's structures and on the perfect cell, with the atoms held. Those are the states that were stable in r²SCAN or might become so, and the hybrid hasn't tested any other charge. The valence-band top is the perfect cell's highest level, moved by r²SCAN's step from its k-point to the true top, and the gap of 2.6 eV is DD-RSH-CAM's by our DFT code. DD-RSH-CAM's share of exact exchange falls from 100% at short range to 15% at long range, which is the inverse of the crystal's electronic permittivity, and is half way between at 0.4 Å.", "Its levels in DD-RSH-CAM aren't settled, since not every run finished soundly.", "Counting from the valence-band top, the study from r²SCAN's energies, in HSE06's gap of 2.3 eV, has (0/−1) shallow, about 0.084 eV from the valence-band top by a hydrogen-like model.", "These further numbers aren't settled. By DD-RSH-CAM's own states, at 0 and −1, (0/−1) lies 0.52 eV above the valence-band top.", "The remaining notes are on the crystal's structure and ground state.", "The crystal's relaxation began in space group P6_3mc with 18 atoms in the primitive cell, and ended within 0.03 Å of the higher symmetry of space group P6_3/mmc."]}, "run_times": {"this_property": ["Our DFT code, r²SCAN DFPT permittivity and Born charges with their ground state (18 atoms, 128 k-points, further k-points of its own for the field's response): 12 s on 16 vCPUs (AMD EPYC).", "Our DFT code, RPA@r²SCAN dielectric matrix at one q-point with its ground state (18 atoms, 9 k-points, 832 empty bands, 150 eV screening cutoff): 14 s on 16 vCPUs (AMD EPYC).", "Our DFT code, DD-RSH-CAM single point (18 atoms, 98 k-points): 24 s on 16 vCPUs (AMD EPYC).", "Our DFT code, DD-RSH-CAM's screened stand-in single point with band energies (18 atoms, 98 k-points, bands at 1 k-point): 37 s on 16 vCPUs (AMD EPYC).", "Our DFT code, r²SCAN single point (18 atoms, 98 k-points): 6 s on 4 vCPUs (AMD EPYC).", "Our DFT code, HSE06 single point with band energies (18 atoms, 98 k-points, bands at 1 k-point): 44 s on 16 vCPUs (AMD EPYC).", "Our DFT code, r²SCAN single point with band energies (18 atoms, 162 k-points, bands at 4 k-points): 10 s on 4 vCPUs (AMD EPYC).", "Our DFT code, r²SCAN DFPT Γ-point phonons, permittivity and Born charges with their ground state (18 atoms, 128 k-points, further k-points of its own for the field's response): 25 s on 16 vCPUs (AMD EPYC).", "pydefect, finite-size charge corrections, 11 runs: 2 to 4 s each on 4 vCPUs, summing to 26 s.", "Its runs, timed or not, include those on the perfect crystal, and the semilocal search for the defect's structures."]}}